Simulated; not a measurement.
{"formula": "FePd14Al", "space_group": "P4/mmm", "property": "relaxed structure and formation energy", "method": {"name": "r²SCAN", "program": "dft", "known_error": "On magnetic metals in our tests, it missed measured formation enthalpies by 0.08 eV per atom and volumes by 2% on average. Its competing phases and elements may have used any of our builds. Put on one zero, their energies agreed within 0.13 meV per atom in nine of ten, but about one magnetic run in fifty ended in another state."}, "notes": ["A learned potential took the relaxation's first steps, and DFT finished it. No distortion of lower symmetry was looked for, except any that an order of spins or orbitals brings, so the crystal may be unstable against one.", "The hull is built from a list of measured and predicted phases of these elements, in the same method. Most of those were relaxed by a learned potential and then loosely by DFT, which in a few left the potential's cell as it was.", "In our tests the cohesive energies of 22 transition metals missed by 0.4 eV per atom on average, and a compound carries its elements' errors in proportion.", "The states at the Fermi level are averaged over about 0.1 eV.", "A label such as Pd1 counts that element's sites, in the structure's order.", "The formation energy is relative to ferromagnetic bcc Fe, fcc Pd (ferromagnetic in r²SCAN, unlike the real metal; the moments lower that metal by about 10 meV per Pd atom) and fcc Al.", "Our list of phases has no other structure of this formula, so none was compared.", "r²SCAN puts the magnetic metals Cr, Fe and Co too low in energy beside many of their compounds, so one that has been made can seem unstable, most of all where that element is among its competing phases. In our tests, the formation energies of CoSb, Co₂P, Zr₂Co, HfCo₂, FeGe, FeSi and Cr₃Si lay about 0.1 to 0.2 eV per atom above measured ones, but those of Pt's alloys with Cr or Fe (CrPt₃, FePt, FePt₃ and Fe₃Pt) lay about as far below.", "r²SCAN can give a metal moments that are too large, or that the real one lacks, and can choose the wrong order."], "values": {"formation_energy_eV_per_atom": -0.21, "energy_above_hull_meV_per_atom": 22, "cohesive_energy_eV_per_atom": 4.31, "band_gap_eV": 0.0, "states_at_fermi_level_per_eV_per_atom": 0.95, "unenhanced_sommerfeld_coefficient_mJ_per_K2_per_mol_of_atoms": 2.25, "density_g_per_cm3": 11.11, "volume_Å3_per_atom": 14.69, "magnetic_order": "ferromagnetic", "kind_of_order_is_decided_in_this_method": true, "net_moment_μB_per_formula_unit": 6.41, "dimensions_of_bonding": 3, "is_polar": false, "nearest_neighbours_Å": {"Fe–Pd": 2.7, "Pd–Al": 2.7, "Pd–Pd": 2.7}, "neighbours": {"Fe": "12 Pd (8 at 2.70 and 4 at 2.76 Å) [cuboctahedron]", "Pd1, Pd2 and Pd3": "12 Pd at 2.76 to 2.79 Å [cuboctahedron]", "Pd4": "8 Pd at 2.70 Å, 2 Fe at 2.76 Å and 2 Al at 2.76 Å [cuboctahedron]", "Pd5": "1 Al at 2.70 Å, 10 Pd (2 at 2.70, 4 at 2.76 and 4 at 2.79 Å) and 1 Fe at 2.70 Å [cuboctahedron]", "Al": "12 Pd (8 at 2.70 and 4 at 2.76 Å) [cuboctahedron]"}, "shortest_distances_of_other_pairs_Å": {"Fe–Al": 3.91}, "lowest_mixture_of_other_formulas": [{"formula": "FePd8", "space_group": "I4/mmm", "share_of_atoms": 0.562, "formation_energy_eV_per_atom": -0.104, "structure_is_from": "OQMD"}, {"formula": "Pd5Al", "space_group": "Pnma", "share_of_atoms": 0.375, "formation_energy_eV_per_atom": -0.463, "structure_is_from": "the Materials Project"}, {"formula": "Pd", "share_of_atoms": 0.062}], "energy_above_that_mixture_meV_per_atom": 22}, "structure": {"cell": {"a": 5.523, "c": 7.705}, "sites": [["Fe", "1a", 0, 0, 0], ["Pd", "1b", 0, 0, 0.5], ["Pd", "1d", 0.5, 0.5, 0.5], ["Pd", "2e", 0, 0.5, 0.5], ["Pd", "2f", 0, 0.5, 0], ["Pd", "8r", 0.2501, 0.2501, 0.2416], ["Al", "1c", 0.5, 0.5, 0]], "relaxed_in": "r²SCAN", "before_relaxation": {"source": "a calculated one from the Alexandria database", "space_group": "P4/mmm", "cell": {"a": 5.586, "c": 7.744}, "sites": [["Fe", "1a", 0, 0, 0], ["Pd", "1b", 0, 0, 0.5], ["Pd", "1d", 0.5, 0.5, 0.5], ["Pd", "2e", 0, 0.5, 0.5], ["Pd", "2f", 0, 0.5, 0], ["Pd", "8r", 0.2501, 0.2501, 0.2415], ["Al", "1c", 0.5, 0.5, 0]]}}, "run_times": {"relaxation_and_ground_state": ["The learned potential PET-OMat, first guess at the structure, which DFT may not use (16 atoms): 15 s on 4 vCPUs (AMD EPYC).", "r²SCAN single point, 5 runs (16 atoms): from 17 s (36 k-points, spin-polarised) to 59 s (200 k-points, spin-polarised, light settings) on 4 vCPUs (Intel Xeon), summing to 2.9 min.", "r²SCAN single point, 11 runs (spin-polarised): from 22 s (32 atoms, 75 k-points, light settings) to 6.3 min (64 atoms, 288 k-points) on 16 vCPUs (Intel Xeon), summing to 18 min.", "r²SCAN relaxation, 4 runs (spin-polarised): from 21 s (16 atoms, 150 k-points, 5 steps) to 17 min (64 atoms, 288 k-points, 4 steps) on 16 vCPUs (Intel Xeon), summing to 21 min.", "r²SCAN single point with band energies (16 atoms, 1,152 k-points, bands at 100 k-points, spin-polarised): 2.3 min on 16 vCPUs (Intel Xeon).", "Together these used 11 vCPU-hours."]}}